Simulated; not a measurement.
{"formula": "LaZrSn", "space_group": "P4/nmm", "property": "orbital make-up of the electronic states", "method": {"name": "r²SCAN, with Löwdin's projections of the states", "program": "our DFT code", "known_error": "In our tests on 61 crystals, our DFT code and VASP agreed within 0.05 eV on a centre and 1 point on a share nine times in ten, but another choice of orbitals often changes a share by 10 to 60% of itself, and typically moves a centre by 0.1 eV, or by 0.3 for an early metal's d and 0.7 for a metal's p."}, "notes": ["Our DFT code projects the states on free atoms' orbitals, made orthogonal by Löwdin's method, and our own script averages over energy, so counts and shares are approximate.", "A shell's centre is the mean energy of the middle 80% of its filled states, over all its element's atoms, and its marks are the means around their 10% and 90% points. Its count includes its share of the bonds, so a formally empty shell has one too.", "Energies are from the Fermi level, and states are counted down to −12 eV, or −17 for La 5d, Zr 4d, Sn 5s and Sn 5p. A shell may have gaps between its marks, so its centre is a mean and needn't be a level. Weight in a distant band can pull a mark far out, and the centre too.", "Densities of states are of both spins, and are converged to about 5%, except beside narrow peaks and in dips. Those at the Fermi level are averaged over about 0.1 eV, so beside a steep edge they take in its tail.", "The rest of the states lies in shells that aren't named, such as most elements' outer s, or in no orbital, as between the atoms. Most metals' empty p shells aren't projected on, so their neighbours' counts and shares take in part of that weight.", "The d shell of La is wide enough to take in part of the neighbours' states, so its weight in the filled states and at the Fermi level can be too high.", "The f shell of La is empty in the free atom, so its count is mixed in from other states, and its weight in the filled states and at the Fermi level depends much on the projection.", "These states are calculated without spin–orbit coupling, which would split Sn 5p.", "The remaining notes are on the crystal's structure and ground state.", "r²SCAN can give a metal moments that are too large, or that the real one lacks, and can choose the wrong order."], "values": {"filled_shells": {"La 5d": {"electrons_per_atom": 2.1, "centre_eV": -1.36, "lower_mark_eV": -4.9, "upper_mark_eV": -0.2}, "La 4f": {"electrons_per_atom": 0.1, "centre_eV": -1.06, "lower_mark_eV": -3.4, "upper_mark_eV": -0.2}, "Zr 4d": {"electrons_per_atom": 3.0, "centre_eV": -1.27, "lower_mark_eV": -3.7, "upper_mark_eV": -0.3}, "Sn 5s": {"electrons_per_atom": 1.3, "centre_eV": -7.18, "lower_mark_eV": -7.6, "upper_mark_eV": -5.9}, "Sn 5p": {"electrons_per_atom": 3.1, "centre_eV": -1.85, "lower_mark_eV": -3.1, "upper_mark_eV": -0.7}}, "states_at_the_fermi_level_per_eV_per_atom": 0.54, "mean_states_per_eV_per_atom_in_ranges_from_the_fermi_level": {"−1.5 to 0 eV": 1.03, "−0.3 to 0 eV": 0.97, "0 to 0.3 eV": 0.51, "0 to 1.5 eV": 0.77}, "shares_at_the_fermi_level_percent": {"La 5d": 38, "Zr 4d": 37, "Sn 5p": 14, "La 4f": 4, "Sn 5s": 1, "the rest": 7}, "states_at_the_fermi_level_per_eV_per_atom_of_its_element": {"La 5d": 0.61, "La 4f": 0.059, "Zr 4d": 0.61, "Sn 5s": 0.008, "Sn 5p": 0.22}}, "structure": {"origin_choice": 2, "cell": {"a": 4.492, "c": 8.738}, "sites": [["La", "2c", 0.25, 0.25, 0.3508], ["Zr", "2a", 0.75, 0.25, 0], ["Sn", "2c", 0.25, 0.25, 0.7581]], "relaxed_in": "r²SCAN", "starting_structure": "a calculated one from the Alexandria database"}, "ground_state": {"method": "r²SCAN", "program": "our DFT code", "energy_above_hull_meV_per_atom": 19, "magnetic_order": "ferromagnetic"}, "notes_on_the_results": {"notes": ["Within 1.5 eV of the Fermi level the density of states, per eV and atom and averaged over about 0.1 eV, is highest (1.74) at −1.40 eV. It stays above half of that from −1.88 to −1.23 eV, which reaches beyond those 1.5 eV. Within 1.5 eV of the Fermi level it is lowest (0.40) at −1.05 eV."]}, "run_times": {"this_property": ["Our DFT code, r²SCAN single point with density of states (6 atoms, 256 k-points, 1,800-point k-mesh for the density of states, spin-polarised): 38 s on 16 vCPUs (Intel Xeon)."]}}